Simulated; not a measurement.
{"formula": "Cu2SnCl6", "space_group": "R-3", "property": "relaxed structure and formation energy", "method": {"name": "r²SCAN+rVV10", "program": "dft", "known_error": "On layered crystals in our tests, it missed measured formation enthalpies by 0.08 eV per atom and volumes by 1.9% on average. Its competing phases and elements may have used any of our builds. Put on one zero, their energies agreed within 0.13 meV per atom in nine of ten, but about one magnetic run in fifty ended in another state."}, "notes": ["A learned potential took the relaxation's first steps, and DFT finished it. No distortion of lower symmetry was looked for, except any that an order of spins or orbitals brings, so the crystal may be unstable against one.", "The values with spin–orbit coupling rest on a further run, with no atom moved. All the others leave it out.", "The hull is built from a list of measured and predicted phases of these elements, in the same method. Most of those were relaxed by a learned potential and then loosely by DFT, which in a few left the potential's cell as it was.", "In our tests the cohesive energies of 22 transition metals missed by 0.4 eV per atom on average, and a compound carries its elements' errors in proportion.", "The formation energy is relative to fcc Cu, grey Sn and Cl₂ molecules.", "r²SCAN binds monovalent Cu in halides too weakly against divalent Cu and the metal, by 0.3 to 0.5 eV for each Cu atom in our tests against measurement. So it makes the real CuCl, CuBr and CuI unstable, and halides with less Cu too stable.", "r²SCAN+rVV10 puts Cu's and Ag's filled d levels too high, so such a compound's gap is typically 1 to 2 eV too narrow, and can close."], "values": {"formation_energy_eV_per_atom": -0.958, "energy_above_hull_meV_per_atom": 0, "cohesive_energy_eV_per_atom": 3.14, "band_gap_eV": 0.9, "gap_is_direct": true, "least_direct_gap_eV": 0.9, "density_g_per_cm3": 3.78, "volume_Å3_per_atom": 22.41, "magnetic_order": "none", "formation_energy_with_spin_orbit_eV_per_atom": -0.956, "band_gap_with_spin_orbit_eV": 0.83, "least_direct_gap_with_spin_orbit_eV": 0.83, "dimensions_of_bonding": 2, "is_polar": false, "nearest_neighbours_Å": {"Cu–Cl": 2.22, "Sn–Cl": 2.48}, "neighbours": {"Cu": "3 Cl at 2.22 Å [CuCl₃ trigonal plane]", "Sn": "6 Cl at 2.48 Å [SnCl₆ octahedron]", "Cl": "1 Cu at 2.22 Å and 1 Sn at 2.48 Å (Cu–Cl–Sn 111°)"}, "shortest_distances_of_other_pairs_Å": {"Cu–Sn": 3.87}, "lowest_mixture_of_other_formulas": [{"formula": "Cu3Cl4", "space_group": "I-42m", "share_of_atoms": 0.518, "formation_energy_eV_per_atom": -0.725, "structure_is_from": "OQMD"}, {"formula": "SnCl4", "space_group": "P2_1/c", "share_of_atoms": 0.37, "formation_energy_eV_per_atom": -1.183, "structure_is_from": "the Materials Project"}, {"formula": "SnCl2", "space_group": "Pnma", "share_of_atoms": 0.111, "formation_energy_eV_per_atom": -1.218, "structure_is_from": "the Materials Project"}], "energy_above_that_mixture_meV_per_atom": -9}, "structure": {"cell": {"a": 6.309, "c": 17.555}, "sites": [["Cu", "6c", 0, 0, 0.2583], ["Sn", "3a", 0, 0, 0], ["Cl", "18f", -0.0159, 0.3127, 0.9182]], "relaxed_in": "r²SCAN+rVV10", "before_relaxation": {"source": "a calculated one, made by putting other elements into a structure from the Materials Project or the Crystallography Open Database and relaxing it with the learned potential PET-OMat", "space_group": "R-3", "cell": {"a": 6.535, "c": 19.388}, "sites": [["Cu", "6c", 0, 0, 0.2653], ["Sn", "3a", 0, 0, 0], ["Cl", "18f", 0.0046, 0.3169, 0.9237]]}}, "notes_on_the_results": {"notes": ["Through its 3 Cl, Cu shares corners with 3 Sn. Through its 6 Cl, Sn shares corners with 6 Cu.", "The strongest bonds, judged by their lengths, form layers, and the shortest contact between those is Cl–Cl at 3.63 Å.", "Another structure of this formula, one built by analogy with a form of CeCu₂Cl₆, in space group R3, lies 1 meV per atom above the crystal, which counts as a tie, and has nearly the same volume.", "No lower state came from starting with parallel or opposed spins.", "The band gap is direct, at Γ."]}, "run_times": {"relaxation_and_ground_state": ["r²SCAN+rVV10 single point, 5 runs (9 atoms): from 8 s (4×4×4 k-mesh) to 16 s (50 k-points, spin-polarised) on 4 vCPUs, summing to 54 s.", "r²SCAN+rVV10 relaxation, 2 runs (9 atoms): 8 s (6×6×6 k-mesh, 2 steps) and 9 s (98 k-points, 8 steps) on 16 vCPUs (AMD EPYC).", "r²SCAN+rVV10 single point with band energies (9 atoms, 5×5×5 k-mesh, bands at 138 k-points): 8 s on 16 vCPUs (AMD EPYC).", "r²SCAN+rVV10 single point with band energies (9 atoms, 5×5×5 k-mesh, bands at 8 k-points): 10 s on 4 vCPUs (AMD EPYC).", "r²SCAN+rVV10+SOC single point with band energies (9 atoms, 4×4×4 k-mesh, bands at 6 k-points): 8 s on 16 vCPUs (AMD EPYC).", "Together these used 13 vCPU-minutes."]}}